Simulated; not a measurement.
{"formula": "YNiGa2Al2", "space_group": "Cmcm", "property": "relaxed structure and formation energy", "method": {"name": "r²SCAN", "program": "dft", "known_error": "On alloys and other crystals with few anions or none in our tests, it missed measured formation enthalpies by 0.05 eV per atom and volumes by 1.5% on average. Its competing phases and elements may have used any of our builds. Put on one zero, their energies agreed within 0.13 meV per atom in nine of ten, but about one magnetic run in fifty ended in another state."}, "notes": ["A learned potential took the relaxation's first steps, and DFT finished it. No distortion of lower symmetry was looked for, except any that an order of spins or orbitals brings, so the crystal may be unstable against one.", "The hull is built from a list of measured and predicted phases of these elements, in the same method. Most of those were relaxed by a learned potential and then loosely by DFT, which in a few left the potential's cell as it was.", "In our tests the cohesive energies of 22 transition metals missed by 0.4 eV per atom on average, and a compound carries its elements' errors in proportion.", "The states at the Fermi level are averaged over about 0.1 eV.", "A label such as Ga1 counts that element's sites, in the structure's order.", "Our list of phases has no other structure of this formula, so none was compared."], "structure": {"cell": {"a": 4.02, "b": 15.195, "c": 6.664}, "sites": [["Y", "4c", 0, 0.385, 0.25], ["Ni", "4c", 0, 0.7271, 0.25], ["Ga", "4a", 0, 0, 0], ["Ga", "4c", 0, 0.5755, 0.25], ["Al", "8f", 0, 0.1901, 0.0541]], "relaxed_in": "r²SCAN", "before_relaxation": {"source": "a calculated one from the Open Quantum Materials Database", "space_group": "Cmcm", "cell": {"a": 4.063, "b": 15.296, "c": 6.667}, "sites": [["Y", "4c", 0, 0.3839, 0.25], ["Ni", "4c", 0, 0.726, 0.25], ["Ga", "4a", 0, 0, 0], ["Ga", "4c", 0, 0.5737, 0.25], ["Al", "8f", 0, 0.1895, 0.0533]]}}, "values": {"formation_energy_eV_per_atom": -0.606, "energy_above_hull_meV_per_atom": 50, "cohesive_energy_eV_per_atom": 4.21, "band_gap_eV": 0.0, "states_at_fermi_level_per_eV_per_atom": 0.31, "unenhanced_sommerfeld_coefficient_mJ_per_K2_per_mol_of_atoms": 0.73, "density_g_per_cm3": 5.56, "volume_Å3_per_atom": 16.96, "magnetic_order": "none", "dimensions_of_bonding": 3, "is_polar": false, "nearest_neighbours_Å": {"Ni–Ga": 2.3, "Ni–Al": 2.39, "Ga–Ga": 2.85, "Y–Ga": 2.89}, "neighbours": {"Y": "7 Ga (1 at 2.89, 4 at 3.14 and 2 at 3.39 Å), 6 Al (4 at 3.07 and 2 at 3.24 Å) and 2 Ni at 3.13 Å", "Ni": "1 Ga at 2.30 Å, 6 Al (2 at 2.39 and 4 at 2.46 Å) and 2 Y at 3.13 Å", "Ga1": "6 Ga (4 at 2.85 and 2 at 3.33 Å), 2 Al at 2.91 Å and 4 Y at 3.14 Å [distorted cuboctahedron]", "Ga2": "1 Ni at 2.30 Å, 4 Ga at 2.85 Å, 3 Y (1 at 2.89 and 2 at 3.39 Å) and 4 Al at 2.96 Å [distorted cuboctahedron]", "Al": "3 Ni (1 at 2.39 and 2 at 2.46 Å), 3 Al (1 at 2.61 and 2 at 2.81 Å), 3 Ga (1 at 2.91 and 2 at 2.96 Å) and 3 Y (2 at 3.07 and 1 at 3.24 Å)"}, "shortest_distances_of_other_pairs_Å": {"Ni–Ni": 3.95}, "lowest_mixture_of_other_formulas": [{"formula": "Ni2Al3", "space_group": "P-3m1", "share_of_atoms": 0.278, "formation_energy_eV_per_atom": -0.64, "structure_is_from": "the Materials Project"}, {"formula": "Y2Ga5", "space_group": "C2/m", "share_of_atoms": 0.259, "formation_energy_eV_per_atom": -0.669, "structure_is_by_analogy": true}, {"formula": "YNi3Al9", "space_group": "R32", "share_of_atoms": 0.241, "formation_energy_eV_per_atom": -0.553, "structure_is_by_analogy": true}, {"formula": "YGa2", "space_group": "P6/mmm", "share_of_atoms": 0.222, "formation_energy_eV_per_atom": -0.773, "structure_is_from": "the Materials Project"}], "energy_above_that_mixture_meV_per_atom": 50}, "notes_on_the_results": {"notes": ["The formation energy is relative to hcp Y (ferromagnetic in r²SCAN, unlike the real metal; the moments lower that metal by about 40 meV per Y atom), ferromagnetic fcc Ni, α-Ga and fcc Al.", "No lower state came from starting with parallel or opposed spins."]}, "run_times": {"relaxation_and_ground_state": ["The learned potential PET-OMat, first guess at the structure, which DFT may not use (12 atoms): 12 s on 4 vCPUs (AMD EPYC).", "r²SCAN single point, 8 runs (12 atoms): from 8 s (162 k-points, light settings) to 24 s (162 k-points, spin-polarised, light settings) on 4 vCPUs (AMD EPYC), summing to 1.7 min.", "r²SCAN single point, 5 runs: from 8 s (12 atoms, 480 k-points) to 28 s (24 atoms, 96 k-points, spin-polarised, light settings) on 16 vCPUs (AMD EPYC), summing to 97 s.", "r²SCAN relaxation, 2 runs (12 atoms): 14 s (200 k-points, 6 steps) and 15 s (480 k-points, 4 steps) on 16 vCPUs (AMD EPYC).", "r²SCAN single point with band energies (12 atoms, 240 k-points, bands at 217 k-points): 11 s on 16 vCPUs (AMD EPYC).", "Together these used 44 vCPU-minutes."]}}